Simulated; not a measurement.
{"formula": "Pd4Au3Al2", "space_group": "C2/m", "property": "plasma frequency and Fermi velocity", "method": {"name": "r²SCAN", "program": "The DFT code and BoltzTraP2 26.3.1", "known_error": "In our tests on 28 metals, its plasma frequencies missed the measured ones by 13% in the median and were mostly too high, most of all in the magnets Fe and FeSn, at 1.7 and 2.6 times the measured."}, "notes": ["BoltzTraP2 interpolated the bands from 2984 irreducible k-points. The sums over the Fermi surface are at 300 K, without spin–orbit coupling. The plasma frequency is Drude's, unscreened. All electrons are taken to have one mean free path λ, which isn't calculated. Correlations that make electrons heavier are left out."], "structure": {"cell": {"a": 8.687, "b": 3.819, "c": 8.659, "beta": 102.21}, "sites": [["Pd", "4i", 0.0162, 0, 0.3162], ["Pd", "4i", 0.3202, 0, 0.1175], ["Au", "2a", 0, 0, 0], ["Au", "4i", 0.3404, 0, 0.4433], ["Al", "4i", 0.3264, 0, 0.7808]], "relaxed_in": "r²SCAN", "starting_structure": "a calculated one from the Alexandria database"}, "values": {"plasma_frequency_eV": 5.87, "rms_fermi_velocity_1e5_m_per_s": 8.09, "resistivity_times_mean_free_path_1e-16_ohm_m2": 12.2, "lowest_plasma_frequency_eV": 4.37, "highest_plasma_frequency_eV": 7.04, "resistivity_times_mean_free_path_along_best_axis_1e-16_ohm_m2": 8.97, "resistivity_times_mean_free_path_along_worst_axis_1e-16_ohm_m2": 19.7}, "ground_state": {"method": "r²SCAN", "program": "dft", "energy_above_hull_meV_per_atom": 86, "magnetic_order": "none"}, "notes_on_the_results": {"notes": ["The plasma frequency is 7.04 eV along a, 5.89 along b and 4.37 normal to the ab plane, with a root mean square of 5.87. On their own k-mesh, these sums have 0.31 states per eV and atom at the Fermi level.", "The resistivity times λ is 8.97 × 10⁻¹⁶ Ω m² at 2° from a, 12.0 along b and 19.7 at 2° from the normal to the ab plane, with a harmonic mean of 12.2."]}, "run_times": {"this_property": ["r²SCAN single point with band energies, 9 runs (9 atoms, 300 k-points): from 9 s (bands at 163 k-points) to 25 s (bands at 994 k-points) on 16 vCPUs (AMD EPYC), summing to 2.6 min.", "BoltzTraP2, band interpolation and Boltzmann transport, 4 runs (9 atoms, 5 bands): from 12 s (1,214 irreducible k-points) to 55 s (2,984 irreducible k-points) on 4 vCPUs (AMD EPYC), summing to 98 s.", "Together these used 49 vCPU-minutes."]}}